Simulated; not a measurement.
{"formula": "K2UCl6", "space_group": "P-1", "property": "electric field gradients and quadrupole couplings", "method": {"name": "r²SCAN+U (U = 1 eV on uranium)", "program": "dft", "known_error": "In our tests on 74 crystals, none a known magnet or with a U, 83 quadrupole couplings lay typically 10% from the measured ones, but small ones can be far off, and in four salts with nearly degenerate d orbitals Fe's Mössbauer splittings were mostly 1.6 to 3 times too large."}, "notes": ["The gradients are for atoms at rest. Vzz is the tensor's principal value of largest size. A coupling is the size of eQVzz/h, for the isotope's tabulated quadrupole moment Q (Stone, IAEA, INDC(NDS)-0833, 2021). A site's number counts its element's sites in the structure's order.", "Spin–orbit coupling is left out, which can move the gradients at and beside U. In our tests it moved some heavy elements' by next to nothing, and Bi's in Bi₂Se₃ by over half.", "The gradients are those of the magnetic state, whose order, uneven filling of the orbitals or slight distortion can give a site a gradient or an asymmetry that the structure's symmetry forbids. Where it makes a site's atoms differ, the largest is given. An NQR line leaves out the hyperfine field of that order, which would split it.", "The remaining notes are on the crystal's structure and ground state.", "The ground state's moments on uranium are the spins alone, without the orbital moments that spin–orbit coupling brings. The real moments on uranium, and their order, may be quite different, or they may vanish.", "In our tests on UO₂, CeO₂ and CeF₃, the gap in r²SCAN+U was about 1 to 3 eV too narrow (against the measured gaps in Chen and Kaltsoyannis, J. Phys. Chem. C 126, 11426, 2022; Lukens et al., Chemical Science, 2023; and Itoh et al., Journal of Luminescence, 2009).", "With spin–orbit coupling a gap in r²SCAN+U is usually too narrow, so it needn't be nearer the real one than the gap without.", "r²SCAN+U can choose the wrong magnetic order, or give one to a crystal that really has none."], "caution": "Some of these results are doubtful; see the notes after them.", "values": {"sites": {"K": {"Vzz_1e21_V_per_m2": 0.69, "asymmetry": 0.8, "isotope": "39K", "quadrupole_coupling_size_MHz": 1.01, "highest_NQR_line_MHz": 0.554}, "U": {"Vzz_1e21_V_per_m2": null}, "Cl1": {"Vzz_1e21_V_per_m2": 3.4, "asymmetry": 0.19, "Vzz_axis": "towards a neighbouring U", "isotope": "35Cl", "quadrupole_coupling_size_MHz": 6.71, "highest_NQR_line_MHz": 3.38}, "Cl2": {"Vzz_1e21_V_per_m2": 3.41, "asymmetry": 0.44, "Vzz_axis": "towards a neighbouring U", "isotope": "35Cl", "quadrupole_coupling_size_MHz": 6.74, "highest_NQR_line_MHz": 3.48}, "Cl3": {"Vzz_1e21_V_per_m2": 3.58, "asymmetry": 0.06, "Vzz_axis": "towards a neighbouring U", "isotope": "35Cl", "quadrupole_coupling_size_MHz": 7.07, "highest_NQR_line_MHz": 3.54}}}, "structure": {"cell": {"a": 6.381, "b": 7.552, "c": 7.636, "alpha": 60.4, "beta": 65.81, "gamma": 80.97}, "sites": [["K", "2i", 0.1574, 0.6738, 0.6144], ["U", "1a", 0, 0, 0], ["Cl", "2i", 0.2235, 0.0738, 0.1815], ["Cl", "2i", 0.2289, 0.6789, 0.0012], ["Cl", "2i", 0.2805, 0.2538, 0.5935]], "relaxed_in": "r²SCAN+U (U = 1 eV on uranium)", "starting_structure": "a calculated one, made by putting other elements into a structure from the Materials Project or the Crystallography Open Database and relaxing it with the learned potential PET-OMat"}, "ground_state": {"method": "r²SCAN+U", "program": "dft", "energy_above_hull_meV_per_atom": 9, "magnetic_order": "ferromagnetic", "kind_of_order_is_decided_in_this_method": false}, "notes_on_the_results": {"notes": ["In 10²¹ V/m², Vzz comes out as +12.5 (asymmetry 0.59) at U. That isn't given as a value, since the f shell may be partly filled, and this calculation can't be relied on for which of its orbitals are filled.", "By Löwdin's projections, Cl1's p orbital along the axis of Vzz holds 1.75 electrons, and the two across it 1.86 each on average; Cl2's p orbital along the axis of Vzz holds 1.75 electrons, and the two across it 1.85 each on average; Cl3's p orbital along the axis of Vzz holds 1.77 electrons, and the two across it 1.87 each on average. These counts move charge from anions to cations, so they compare only between sites with like neighbours, and to about 0.03 electron. In our tests an imbalance of under 0.2 electron followed the gradient poorly.", "Where the asymmetry is near 1, Vzz's sign and axis say little.", "The remaining notes are on the crystal's structure and ground state.", "The crystal's relaxation moved far from the starting structure.", "The crystal's relaxation began in space group C2/m with 9 atoms in the primitive cell, and didn't keep that symmetry.", "The crystal lies 9 meV per atom above another structure of this formula, one from Alexandria in space group P2_1/c.", "The magnetic order is undecided, since the lowest states are too close to rank with confidence.", "The electrons with a U may settle in several states, and this is the lowest that a search found in this cell. An order of f orbitals can distort a crystal far more here than it really does."]}, "run_times": {"this_property": ["r²SCAN+U single point with electric field gradients (9 atoms, 160 k-points, spin-polarised): 48 s on 16 vCPUs (Intel Xeon).", "r²SCAN+U single point (9 atoms, 160 k-points, spin-polarised): 82 s on 16 vCPUs (Intel Xeon).", "Together these used 35 vCPU-minutes."]}}